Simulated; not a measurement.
{"formula": "MgZnS2", "space_group": "Pmc2_1", "property": "point defect", "of": {"defect": "Al on Mg's site"}, "method": {"name": "r²SCAN supercell at one k-point, searched from several starting structures in PBEsol, corrected for its size, and set against HSE06's band edges", "program": "VASP 6.6.1, with our DFT code for the band edges and the permittivity, and pydefect 0.10.1 for the correction"}, "notes": ["Charges from +1 to −1 were calculated, in a supercell of 48 atoms whose images lie 10.1 Å apart. There, at one mean-value k-point, away from Γ, VASP relaxed ten defect structures with PBEsol, and then, with r²SCAN, the best at each charge that the defect held. A relaxation stops, often at its first step in the second functional, once it is predicted to gain under 4 meV more in the first or 8 meV in the second, and that gain is counted. One that runs out of steps may have up to 50 meV left. The size correction (after Kumagai and Oba) uses a static permittivity of 7.1 to 7.6 by axis.", "The remaining notes are on the crystal's structure and ground state.", "The gap in r²SCAN is typically 20 to 30% too narrow, by our tests."], "caution": "Some of these results are doubtful; see the notes after them.", "values": {"host_band_gap_eV": 3.88, "stable_charges": [1, 0, -1], "transition_levels": [{"charges": "+1/0", "above_valence_band_eV": 3.82, "below_conduction_band_eV": 0.06, "kind": "shallow donor"}, {"charges": "0/-1", "above_valence_band_eV": 3.84, "below_conduction_band_eV": 0.05}], "formation_energy_with_fermi_level_at_valence_band_top_eV": {"+1": -2.43, "0": 1.39, "-1": 5.23}, "formation_energy_with_fermi_level_in_mid_gap_eV": -0.49, "growth_for_these_energies": {"favours_the_defect": "most", "chemical_potentials_from_elements_at_0_K_eV": {"Al": -0.28, "Mg": -1.39}, "in_equilibrium_with": ["the phases into which the crystal would decompose, in its place", "elemental Zn", "solid MgS from the Materials Project", "solid ZnS from the Materials Project", "solid ZnAl₂S₄ from the Materials Project"]}}, "structure": {"cell": {"a": 3.906, "b": 6.795, "c": 6.368}, "sites": [["Mg", "2a", 0, 0.1708, 0], ["Zn", "2b", 0.5, 0.336, 0.5], ["S", "2a", 0, 0.1737, 0.3853], ["S", "2b", 0.5, 0.3434, 0.8679]], "relaxed_in": "r²SCAN", "starting_structure": "a calculated one from the Alexandria database"}, "ground_state": {"method": "r²SCAN", "program": "our DFT code", "energy_above_hull_meV_per_atom": 26, "magnetic_order": "none"}, "notes_on_the_results": {"notes": ["Aligned by the mean electrostatic potential, HSE06's valence-band top lies 0.45 eV below r²SCAN's, and its conduction-band bottom 0.13 eV above r²SCAN's, whose gap is 3.30 eV with the supercell's settings. Unless it is said below, a deep level stays put while those edges move, so its depth changes by that edge's shift.", "The level (+1/0) is shallow: no deeper state of its electron was found by a search that began in PBEsol, and a hydrogen-like model with a calculated band mass of 0.25 free-electron masses binds it by roughly 0.062 eV.", "At a charge of +1, it has 4 S at 2.29 Å, where Mg had 4 S at 2.44 Å. At a charge of −1, it has 3 S at 2.28 to 2.35 Å and 1 Zn at 2.46 Å, where Mg had 4 S at 2.44 Å (of which 1 S is now 2.81 Å away), and lies 0.6 Å off the site, and one Zn atom has moved 1.3 Å towards the defect's site.", "These energies put the crystal 26 meV per atom above its competing phases of other formulas, which is within the functional's error, so it is taken as level with them, which narrows the chemical potentials' range or fixes them.", "With the Fermi level less than 2.43 eV above the valence-band top its energy is below zero, so it would form until it had pushed the Fermi level back.", "The level (0/−1) lies so near the conduction-band bottom that the charge −1 may not be stable. Only the nearest neighbours are listed, so longer bonds may be left out. HSE06 often makes so wide a gap too narrow, by a few tenths of an eV or, in the widest, by over 2 eV, so levels may lie further from one edge or both than is given, and one just inside the true gap may be missed. The edges' error also passes into the formation energies of charged states, and of those with a shallow or localised carrier."], "on_the_method": {"known_error": "Twenty donors' levels were 0.15 eV from measured ones on average, but the seven deeper than 0.1 eV were 0.4 off and the worst 1.4; formation energies were 0.5 eV off for Schottky and Frenkel pairs, nearly all in halides, and a like calculation of neutral oxygen vacancies was 0.8 eV off."}}, "run_times": {"this_property": ["Our DFT code, r²SCAN single point (8 atoms, 54 k-points): 7 s on 4 vCPUs (AMD EPYC).", "Our DFT code, HSE06 single point with band energies (8 atoms, 45 k-points, bands at 1 k-point): 25 s on 16 vCPUs (AMD EPYC).", "Our DFT code, r²SCAN single point with band energies (8 atoms, 128 k-points, bands at 4 k-points): 10 s on 4 vCPUs (AMD EPYC).", "Our DFT code, r²SCAN DFPT Γ-point phonons, permittivity and Born charges with their ground state (8 atoms, 54 k-points, further k-points of its own for the field's response): 44 s on 16 vCPUs (Intel Xeon).", "pydefect, finite-size charge corrections, 17 runs: 2 to 5 s each on 4 vCPUs (AMD EPYC), summing to 61 s.", "Its runs, timed or not, include those on the perfect crystal, and any on an element, but not those behind its hull of competing phases."]}}